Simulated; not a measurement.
{"material": "amorphous SiO₂/largely crystalline HfO₂ with an oxide layer of 75% Ta and 25% Al", "family": "dipole layers between amorphous silica and largely crystalline hafnia", "design": {"dopant": "Al", "codopant": "Ta", "share": 75}, "added_cations_1e14_per_cm2": {"Al": 1.81, "Ta": 5.44}, "method": "Learned potentials made this structure. NEP89 quenched the two films, and PET-MAD relaxed them, and then, with every mass set to 25 u, melted the middle of the stack at 5000 K, held it at 3200 K for 4.5 ps, cooled it to 1400 K in 9 ps and then to 100 K, and relaxed it. r²SCAN at 500 eV (PAW, Γ point, dipole correction) then relaxed it for up to 12 steps, towards 0.12 eV/Å. Atoms tagged 0 stayed where the potentials put them, and those tagged 2 moved as one body. The undoped stacks' and crystalline oxides' values were calculated beforehand in the DFT code, with the same PAW files. A threshold shift is the vacuum step of a blank, which is the same stack with a layer of HfO₂, less this stack's.", "check_against_measurements": "This method missed its check: for six elements, differences between mean shifts were 0.32 V off, where 0.25 was allowed and predicting no change gives 0.44. That supports a large change's direction, and not its size. The other quantities are unchecked. Measured with Al alone, in other stacks: +40 mV for each 10¹⁴/cm² (Suarez-Segovia et al., IEEE Electron Device Letters), and +0.12 V for 0.56 nm of its oxide (Zheng et al., IEEE Transactions on Electron Devices, 2022).", "limits": "There is no silicon channel, gate metal or fixed charge, and the layer was put at the interface by hand. The potentials have no explicit long-range electrostatics. PET-MAD's energies favour large dipoles more than r²SCAN's do, so it probably exaggerates differences between layers. The slab's free faces can set its gap. The melt's height is fixed by an assumed volume for each oxide, which the added thickness mostly repeats.", "note": "This is one small glass. Its step scatters from glass to glass by 0.6 to 1.2 V, depending on the layer, so only the mean of many is a prediction. A state's shares are as the DFT code divides it among the atoms, and another division would give other shares.", "zero_of_the_shifts": "The blank only adds HfO₂ to HfO₂, which should shift nothing, yet its vacuum step lies 0.26 ± 0.05 V from that of the stack with no layer, for an unknown cause. So the zero of these shifts is unsure by about that much, and those from the blank were mostly more negative than the measured ones.", "threshold_shift_of_all_cells_V": {"mean": 0.017, "standard_error": 0.079, "cells": 126, "mean_from_the_stack_with_no_layer": 0.278}, "r2SCAN": {"vacuum_step_hafnia_less_silica_eV": -1.823, "slab_gap_eV": 4.101, "highest_filled_state_shares": {"O": 0.95, "Si": 0.01, "Hf": 0.03, "Ta": 0.01, "Al": 0.0}, "lowest_empty_state_shares": {"O": 0.37, "Si": 0.0, "Hf": 0.17, "Ta": 0.46, "Al": 0.0}, "threshold_shift_V": 0.806, "largest_force_left_eV_per_angstrom": 0.341, "dopants": {"Al": {"effective_coordination_number": 4.42, "oxygen_bond_angstrom": 1.805, "share_of_its_oxygens_on_Si": 0.33, "share_of_its_oxygens_on_Hf": 0.67}, "Ta": {"effective_coordination_number": 4.52, "oxygen_bond_angstrom": 1.902, "share_of_its_oxygens_on_Si": 0.24, "share_of_its_oxygens_on_Hf": 0.56}}, "Si_O_Si_bridges": 42, "oxygens_on_one_Si": 12, "O_O_bonds": 0}, "structure_from_the_learned_potentials": {"cell_angstrom": [10.5, 10.5, 30.0], "elements": "O Si O O O Si Si Si Si O O Si O O O O Si O O O O O O Si O Si O O O O O Si O O O O Si O O Si O O Si O Si Si O O O Si Si Si Si O Si Si O Si O O O Si Si O O O O O O O O O O Hf O O O Hf Hf Hf O O O Hf O O O O Hf Hf Hf Hf O Hf Hf O O O O O Hf Hf O O O Hf Hf Hf O O O O O O O Hf O O O O O O O Hf O O Hf Hf Hf O O Hf O O O O Hf O O O O O O Hf O O Ta O O O Ta O O O O Ta O O O Ta O O O O Ta Ta O Al O Al", "tags": "10011101111111000001100011010111011110101011100001010001110100000111000122221112212121111111212211222121222122221112111221121212211122112211221211111111111111111111111111", "positions_angstrom": [[4.907, 9.596, 12.081], [4.524, 10.298, 6.108], [1.972, 4.996, 6.654], [3.415, 0.048, 10.14], [1.973, 4.923, 10.939], [3.196, 1.258, 11.25], [3.104, 3.962, 7.225], [9.78, 3.594, 16.927], [6.279, 7.645, 10.366], [0.977, 8.248, 10.679], [8.427, 3.538, 13.824], [0.91, 8.012, 12.298], [2.15, 0.968, 12.42], [6.533, 1.02, 10.466], [4.598, 0.019, 7.746], [3.506, 0.895, 5.445], [0.924, 6.164, 7.12], [7.426, 4.479, 6.502], [9.435, 8.549, 8.818], [0.19, 3.99, 12.624], [7.465, 8.148, 11.383], [1.912, 10.171, 7.05], [0.801, 6.593, 8.689], [9.848, 1.529, 6.453], [1.124, 6.484, 12.779], [1.492, 4.933, 12.494], [3.828, 8.836, 5.884], [3.938, 4.914, 15.95], [4.62, 3.964, 6.558], [9.48, 10.417, 18.525], [5.686, 4.985, 13.387], [10.404, 7.521, 9.677], [3.237, 8.404, 8.403], [4.603, 1.57, 12.062], [4.491, 4.291, 11.111], [7.078, 4.734, 11.068], [5.772, 0.473, 11.847], [7.57, 10.186, 7.702], [7.248, 0.398, 12.6], [2.565, 8.672, 6.929], [9.838, 8.342, 12.696], [9.697, 3.078, 6.859], [8.024, 0.955, 11.21], [5.322, 6.721, 11.327], [5.659, 5.17, 11.754], [2.15, 1.126, 6.328], [9.974, 0.565, 7.766], [9.91, 5.659, 6.736], [6.497, 2.114, 7.089], [3.153, 4.086, 10.236], [7.138, 0.727, 6.518], [8.715, 7.319, 12.052], [8.919, 4.444, 7.208], [8.658, 4.427, 8.826], [4.135, 9.626, 9.031], [7.275, 5.029, 9.476], [5.461, 8.827, 9.628], [9.665, 2.808, 13.04], [6.092, 4.233, 8.704], [2.059, 8.913, 13.027], [2.488, 2.455, 7.224], [8.942, 10.105, 8.584], [6.124, 3.7, 7.16], [1.508, 7.546, 6.446], [8.492, 1.073, 5.673], [6.972, 6.628, 9.272], [8.885, 0.134, 10.118], [9.456, 6.664, 10.717], [3.309, 4.565, 8.69], [6.03, 0.002, 5.572], [0.724, 1.404, 5.596], [2.794, 2.514, 10.318], [3.525, 2.763, 22.737], [5.275, 3.88, 23.018], [0.028, 5.29, 22.536], [5.268, 5.251, 24.487], [9.736, 3.783, 18.614], [7.054, 5.448, 20.342], [3.35, 5.239, 20.388], [7.028, 1.297, 24.128], [7.026, 0.04, 22.546], [9.574, 7.703, 17.492], [1.774, 0.0, 24.5], [10.449, 0.174, 20.33], [7.022, 8.014, 22.728], [7.36, 1.838, 18.861], [8.966, 1.479, 20.727], [8.29, 9.48, 16.085], [6.935, 0.489, 20.468], [2.128, 5.114, 16.981], [0.09, 5.19, 20.3], [1.521, 0.59, 14.282], [3.513, 5.291, 22.536], [7.987, 0.615, 17.253], [8.779, 3.878, 23.021], [8.772, 5.253, 24.488], [9.052, 2.183, 16.665], [5.234, 1.554, 20.64], [8.78, 0.001, 24.498], [5.276, 0.001, 24.501], [5.273, 9.131, 23.028], [3.563, 0.516, 20.476], [3.522, 0.039, 22.544], [0.1, 8.584, 19.84], [0.028, 2.764, 22.739], [3.519, 6.542, 24.122], [1.776, 3.881, 23.024], [8.631, 8.31, 19.213], [0.027, 0.041, 22.54], [0.021, 8.015, 22.732], [5.279, 2.444, 24.547], [1.768, 7.694, 24.551], [8.641, 4.085, 20.834], [1.672, 1.154, 20.138], [1.255, 5.919, 18.674], [3.527, 1.294, 24.128], [3.662, 4.651, 18.417], [2.271, 9.264, 20.844], [6.988, 9.711, 18.788], [1.778, 2.443, 24.555], [5.273, 7.691, 24.55], [8.278, 6.244, 13.191], [5.262, 9.481, 20.85], [7.02, 6.544, 24.117], [6.586, 4.572, 18.581], [7.018, 5.29, 22.532], [4.138, 0.5, 16.648], [8.773, 9.132, 23.024], [0.027, 1.292, 24.128], [5.331, 8.182, 17.06], [2.618, 1.414, 15.69], [5.219, 8.51, 19.015], [7.029, 2.764, 22.734], [8.769, 7.693, 24.548], [4.777, 2.33, 17.348], [1.776, 4.024, 20.833], [1.771, 9.132, 23.025], [3.521, 8.014, 22.737], [9.017, 6.46, 20.1], [10.434, 1.72, 13.961], [1.772, 5.252, 24.498], [8.777, 2.444, 24.554], [8.551, 9.423, 20.931], [0.021, 6.545, 24.121], [5.919, 8.72, 14.149], [5.223, 4.642, 20.874], [1.842, 7.881, 19.65], [2.664, 4.46, 13.498], [3.871, 6.937, 13.919], [1.379, 6.605, 15.875], [5.271, 4.071, 17.291], [3.976, 10.239, 18.573], [1.885, 8.557, 17.794], [0.604, 9.574, 15.336], [1.626, 6.547, 20.979], [6.69, 8.548, 15.78], [6.419, 4.134, 15.793], [9.006, 2.138, 11.697], [7.266, 6.769, 15.612], [0.579, 8.163, 16.514], [6.721, 7.265, 19.573], [3.613, 9.727, 15.045], [9.056, 4.793, 16.081], [0.873, 3.702, 16.632], [7.73, 5.074, 14.703], [4.028, 8.714, 13.55], [3.751, 7.174, 19.577], [8.637, 2.785, 19.599], [6.093, 0.205, 16.319], [4.058, 5.219, 14.184]]}, "structure_after_r2SCAN": {"cell_angstrom": [10.5, 10.5, 30.0], "elements": "O Si O O O Si Si Si Si O O Si O O O O Si O O O O O O Si O Si O O O O O Si O O O O Si O O Si O O Si O Si Si O O O Si Si Si Si O Si Si O Si O O O Si Si O O O O O O O O O O Hf O O O Hf Hf Hf O O O Hf O O O O Hf Hf Hf Hf O Hf Hf O O O O O Hf Hf O O O Hf Hf Hf O O O O O O O Hf O O O O O O O Hf O O Hf Hf Hf O O Hf O O O O Hf O O O O O O Hf O O Ta O O O Ta O O O O Ta O O O Ta O O O O Ta Ta O Al O Al", "tags": "10011101111111000001100011010111011110101011100001010001110100000111000122221112212121111111212211222121222122221112111221121212211122112211221211111111111111111111111111", "positions_angstrom": [[4.923, 9.671, 11.923], [4.524, 10.298, 6.108], [1.972, 4.996, 6.654], [3.384, 0.072, 10.095], [1.933, 4.956, 10.92], [3.156, 1.301, 11.169], [3.104, 3.962, 7.225], [9.661, 3.908, 16.76], [6.289, 7.674, 10.306], [0.971, 8.287, 10.604], [8.29, 3.705, 13.702], [0.871, 8.084, 12.212], [2.06, 1.049, 12.294], [6.495, 1.15, 10.374], [4.598, 0.019, 7.746], [3.506, 0.895, 5.445], [0.924, 6.164, 7.12], [7.426, 4.479, 6.502], [9.435, 8.549, 8.818], [0.112, 4.11, 12.601], [7.456, 8.243, 11.294], [1.912, 10.171, 7.05], [0.801, 6.593, 8.689], [9.848, 1.529, 6.453], [1.056, 6.57, 12.723], [1.434, 5.02, 12.465], [3.828, 8.836, 5.884], [3.964, 5.089, 15.886], [4.62, 3.964, 6.558], [9.114, 10.937, 18.282], [5.647, 5.069, 13.363], [10.398, 7.524, 9.649], [3.237, 8.404, 8.403], [4.548, 1.621, 12.007], [4.448, 4.352, 11.118], [7.055, 4.77, 11.06], [5.756, 0.575, 11.753], [7.57, 10.186, 7.702], [7.227, 0.521, 12.508], [2.565, 8.672, 6.929], [9.815, 8.462, 12.609], [9.697, 3.078, 6.859], [7.985, 1.075, 11.114], [5.333, 6.775, 11.292], [5.635, 5.222, 11.719], [2.15, 1.126, 6.328], [9.974, 0.565, 7.766], [9.91, 5.659, 6.736], [6.497, 2.114, 7.089], [3.122, 4.127, 10.226], [7.138, 0.727, 6.518], [8.689, 7.439, 11.991], [8.919, 4.444, 7.208], [8.658, 4.427, 8.826], [4.135, 9.626, 9.031], [7.273, 5.034, 9.462], [5.471, 8.841, 9.573], [9.535, 2.952, 12.931], [6.092, 4.233, 8.704], [2.022, 8.997, 12.88], [2.488, 2.455, 7.224], [8.942, 10.105, 8.584], [6.124, 3.7, 7.16], [1.508, 7.546, 6.446], [8.492, 1.073, 5.673], [6.982, 6.633, 9.242], [8.858, 0.173, 10.105], [9.445, 6.697, 10.715], [3.309, 4.565, 8.69], [6.03, 0.002, 5.572], [0.724, 1.404, 5.596], [2.776, 2.559, 10.251], [3.185, 3.388, 22.477], [4.935, 4.505, 22.759], [-0.312, 5.915, 22.277], [4.928, 5.876, 24.228], [9.434, 4.252, 18.38], [6.809, 6.094, 20.174], [3.028, 5.791, 20.124], [6.688, 1.922, 23.868], [6.686, 0.665, 22.286], [9.647, 7.922, 17.424], [1.434, 0.626, 24.24], [9.982, 0.891, 20.07], [6.682, 8.639, 22.469], [6.931, 2.323, 18.381], [8.421, 2.172, 20.326], [7.929, 9.486, 16.462], [6.583, 1.062, 20.181], [2.082, 5.29, 16.863], [-0.241, 5.7, 20.022], [1.368, 0.683, 14.117], [3.173, 5.916, 22.277], [7.65, 1.056, 16.961], [8.439, 4.504, 22.762], [8.432, 5.878, 24.229], [8.898, 2.536, 16.424], [4.884, 2.134, 20.302], [8.44, 0.626, 24.238], [4.936, 0.626, 24.242], [4.933, 9.756, 22.769], [3.203, 1.08, 20.193], [3.182, 0.664, 22.285], [-0.129, 9.334, 19.604], [-0.312, 3.389, 22.479], [3.179, 7.167, 23.862], [1.436, 4.506, 22.765], [8.423, 8.922, 18.823], [-0.313, 0.666, 22.281], [-0.319, 8.64, 22.472], [4.939, 3.069, 24.288], [1.428, 8.319, 24.292], [8.359, 4.716, 20.599], [1.309, 1.684, 19.898], [1.237, 6.216, 18.47], [3.186, 1.919, 23.868], [3.622, 4.95, 18.314], [2.109, 9.786, 20.58], [6.631, 10.261, 18.586], [1.438, 3.068, 24.295], [4.933, 8.316, 24.29], [8.187, 6.448, 13.181], [4.957, 10.039, 20.64], [6.68, 7.169, 23.858], [6.616, 4.795, 18.628], [6.678, 5.915, 22.273], [3.945, 0.681, 16.401], [8.433, 9.757, 22.765], [-0.313, 1.917, 23.869], [4.857, 8.712, 16.872], [2.371, 1.56, 15.538], [4.926, 9.014, 18.875], [6.689, 3.39, 22.474], [8.429, 8.318, 24.289], [4.44, 2.57, 17.106], [1.44, 4.595, 20.638], [1.431, 9.757, 22.765], [3.181, 8.639, 22.478], [8.788, 7.106, 19.878], [10.26, 1.803, 13.804], [1.432, 5.877, 24.239], [8.436, 3.069, 24.295], [8.245, 10.019, 20.642], [-0.319, 7.17, 23.862], [5.853, 8.934, 14.039], [4.936, 5.309, 20.648], [1.537, 8.47, 19.429], [2.609, 4.591, 13.486], [3.862, 7.082, 13.838], [1.418, 6.734, 15.684], [5.19, 4.189, 17.249], [3.683, 10.689, 18.381], [1.759, 8.938, 17.515], [0.379, 9.668, 15.083], [1.219, 7.134, 20.691], [6.383, 8.668, 15.758], [6.414, 4.221, 15.832], [8.904, 2.324, 11.554], [6.886, 6.876, 15.575], [0.538, 8.276, 16.278], [6.499, 7.763, 19.118], [3.46, 9.959, 14.762], [9.019, 5.124, 15.853], [0.765, 3.922, 16.557], [7.596, 5.231, 14.597], [3.976, 8.848, 13.376], [3.473, 7.686, 19.41], [7.968, 3.556, 19.183], [5.896, 0.593, 15.952], [4.011, 5.37, 14.128]]}, "run_times": ["melt and quench of 2 cells with the learned potential PET-MAD, 64 runs (170 atoms): 2,696 to 5,265 s each on 4 vCPUs (AMD EPYC, Intel Xeon).", "r²SCAN relaxation, 128 runs (170 atoms): 122 to 1,030 s each on 16 vCPUs (AMD EPYC, Intel Xeon).", "HSE06 single point, 4 runs (170 atoms): 577 to 1,175 s each on 16 vCPUs (Intel Xeon)."]}